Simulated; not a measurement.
{"formula": "LiAg3Br4", "space_group": "I-42m", "property": "band gap", "method": {"name": "HSE06, without phonons or spin–orbit coupling, but for the values that name the coupling", "program": "dft", "known_error": "In our tests on 80 compounds of Cu or Ag, HSE06 missed the measured gap by 0.35 eV on average, and was usually too narrow."}, "structure": {"cell": {"a": 6.112, "c": 12.062}, "sites": [["Li", "2a", 0, 0, 0], ["Ag", "2b", 0, 0, 0.5], ["Ag", "4d", 0, 0.5, 0.25], ["Br", "8i", 0.2367, 0.2367, 0.1187]], "relaxed_in": "r²SCAN+rVV10", "starting_structure": "a calculated one from the Alexandria database"}, "values": {"band_gap_eV": 3.07, "gap_type": "direct", "valence_top_at": "Γ", "conduction_bottom_at": "Γ", "least_direct_gap_eV": 3.07, "band_gap_with_spin_orbit_eV": 3.0}, "ground_state": {"method": "r²SCAN+rVV10", "program": "dft", "energy_above_hull_meV_per_atom": 62, "band_gap_eV": 2.12, "magnetic_order": "none"}, "notes_on_the_results": {"notes": ["The gap with spin–orbit coupling is HSE06's, less the 0.07 eV that the coupling takes from the gap in r²SCAN on this structure."]}, "run_times": {"this_property": ["HSE06 single point with band energies (8 atoms, 75 k-points, bands at 4 k-points): 14 s on 16 vCPUs (AMD EPYC).", "r²SCAN single point, 2 runs (8 atoms): 7 s (75 k-points) and 9 s (200 k-points) on 4 vCPUs (Intel Xeon).", "r²SCAN single point with band energies, 2 runs (8 atoms, 75 k-points): 8 s (bands at 3 k-points) and 18 s (bands at 49 k-points) on 4 vCPUs (Intel Xeon).", "r²SCAN+SOC single point with band energies (8 atoms, 75 k-points, with a search for the band edges over many further k-points): 19 s on 16 vCPUs (AMD EPYC).", "Together these used 12 vCPU-minutes.", "Of these, the runs added for a study of the band edges with spin–orbit coupling (methods run: r²SCAN, r²SCAN+SOC) used 7.9 vCPU-minutes.", "A calculation may also rest on runs that weren't added for it."]}}